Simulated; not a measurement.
{"formula": "CdZnO2", "space_group": "Pna2_1", "property": "self-trapping of a carrier as a small polaron", "of": {"carrier": "hole"}, "method": {"name": "r²SCAN supercell at one k-point, searched from several distortions in PBEsol, with the carrier's self-interaction avoided by taking its energy from an orbital of the distorted, neutral cell and its forces from a run with a twentieth of it", "program": "VASP 6.6.1, with our DFT code for the permittivities", "known_error": "In 34 cases in oxides and halides, of which only three were free holes, it agreed with measurement on whether a carrier traps itself."}, "notes": ["A starting distortion around a single atom was calculated for O and Zn, and for no other element. The valence-band top is mixed with Zn's 3d levels, which r²SCAN puts too high. That favours a free hole, so a hole that would trap itself may have been missed.", "The remaining notes are on the crystal's structure and ground state.", "The gap of an oxide of Zn, Cd, In or tetravalent Sn in r²SCAN is often half the real one."], "caution": "The crystal's structure or ground state is in some doubt; see the notes after the results.", "structure": {"cell": {"a": 5.896, "b": 6.891, "c": 5.452}, "sites": [["Cd", "4a", 0.0898, 0.1229, 0], ["Zn", "4a", 0.0765, 0.6266, 0.0028], ["O", "4a", 0.0614, 0.6076, 0.3634], ["O", "4a", 0.1004, 0.1423, 0.4069]], "relaxed_in": "r²SCAN", "starting_structure": "a calculated one from the Alexandria database"}, "values": {"trapping_energy_eV": 0.0}, "ground_state": {"method": "r²SCAN", "program": "our DFT code", "energy_above_hull_meV_per_atom": 41, "magnetic_order": "none"}, "notes_on_the_results": {"notes": ["The supercell has 64 atoms, and its images lie 10.6 Å apart. In that cell, at one mean-value k-point, away from Γ, VASP relaxed three starting distortions with PBEsol, in which none bound the hole, and then the likeliest of them with r²SCAN. In r²SCAN, at that k-point, the undistorted cell's highest filled orbital is 65% on O, 25% on Zn and 10% on Cd, counting only what lies within spheres about the atoms.", "No self-trapped hole was found. From the likeliest starting structure it spread too far to count as localised in both functionals, even when the forces that it exerts on the atoms were artificially increased. So the trapping energy is given as 0. A large polaron, wider than the cell, isn't ruled out.", "The remaining notes are on the crystal's structure and ground state.", "Learned potentials relaxed some other structures of this formula and put them higher, and DFT didn't calculate them, so one may still be lower."]}, "run_times": {"this_property": ["Our DFT code, r²SCAN single point (16 atoms, 48 k-points): 11 s on 4 vCPUs (AMD EPYC).", "Our DFT code, r²SCAN DFPT permittivity and Born charges with their ground state (16 atoms, 32 k-points): 2.6 min on 16 vCPUs (AMD EPYC).", "Our DFT code, r²SCAN DFPT Γ-point phonons with their ground state (16 atoms, 32 k-points): 14 min on 16 vCPUs (AMD EPYC).", "pydefect, finite-size charge corrections: 2 s on 4 vCPUs (Intel Xeon)."]}}